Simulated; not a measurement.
{"formula": "Sb2Se", "space_group": "P1", "property": "Mössbauer parameters", "of": {"nucleus": "121Sb"}, "method": {"name": "r²SCAN+rVV10", "program": "dft", "known_error": "In our tests its isomer shifts missed 16 measured ones by 0.5 mm/s on average, and its quadrupole couplings missed 83 measured ones of various elements, three of them Sb's, by 10% in the median."}, "notes": ["The parameters are for atoms at rest. Velocities are for the γ ray of 37.13 keV. The coupling is eQVzz, for the ground level's tabulated quadrupole moment Q of −543 mb (Stone, IAEA, INDC(NDS)-0833, 2021). A site's number counts its element's sites in the structure's order.", "The isomer shift is against InSb, from the density at the nucleus by a straight line that is fitted to the measured shifts of 16 sites. In our tests that line put InSb itself at +0.47 mm/s, and not at zero. How well it ranks similar crystals hasn't been tested.", "Spin–orbit coupling is left out, which can move the gradients at and beside Sb. In our tests it moved some heavy elements' by next to nothing, and Bi's in Bi₂Se₃ by over half.", "Where the asymmetry is near 1, the signs and Vzz's axis say little.", "The remaining notes are on the crystal's structure and ground state.", "Without spin–orbit coupling, a narrow gap in r²SCAN+rVV10 of a compound of Sb, Te, Hg or Tl can be too wide as well as too narrow."], "caution": "Some of these results are doubtful; see the notes after them.", "values": {"sites": {"Sb1": {"isomer_shift_mm_per_s": -3.58, "quadrupole_coupling_mm_per_s": 10.82, "Vzz_1e21_V_per_m2": 24.7, "asymmetry": 1.0}, "Sb2": {"isomer_shift_mm_per_s": -3.71, "quadrupole_coupling_mm_per_s": 10.28, "Vzz_1e21_V_per_m2": -23.4, "asymmetry": 0.56, "Vzz_axis": "at 67° to its shortest bond (to Se)"}, "Sb3": {"isomer_shift_mm_per_s": -2.3, "quadrupole_coupling_mm_per_s": 6.01, "Vzz_1e21_V_per_m2": -13.7, "asymmetry": 0.3, "Vzz_axis": "at 72° to its shortest bond (to Sb)"}, "Sb4": {"isomer_shift_mm_per_s": -3.2, "quadrupole_coupling_mm_per_s": -10.06, "Vzz_1e21_V_per_m2": 23.0, "asymmetry": 0.74, "Vzz_axis": "towards a neighbouring Se"}}, "mean_isomer_shift_mm_per_s": -3.2}, "structure": {"cell": {"a": 4.593, "b": 6.267, "c": 7.783, "alpha": 66.85, "beta": 88.97, "gamma": 68.53}, "sites": [["Sb", "1a", 0, 0, 0], ["Sb", "1a", 0.0513, 0.8876, 0.5707], ["Sb", "1a", 0.3702, 0.0735, 0.2515], ["Sb", "1a", 0.8495, 0.5962, 0.278], ["Se", "1a", 0.2242, 0.4416, 0.5849], ["Se", "1a", 0.4572, 0.7296, 0.8675]], "relaxed_in": "r²SCAN+rVV10", "starting_structure": "a calculated one from the Alexandria database"}, "ground_state": {"method": "r²SCAN+rVV10", "program": "dft", "energy_above_hull_meV_per_atom": 98, "magnetic_order": "none"}, "notes_on_the_results": {"notes": ["At Sb1 the asymmetry is so near 1 that the quadrupole coupling and Vzz have no sign.", "By Löwdin's projections, Sb1's valence shell holds 1.83 s and 2.93 p electrons, of which the p orbital along the axis of Vzz holds 1.17 electrons, and the two across it 0.88 each on average; Sb2's valence shell holds 1.82 s and 2.75 p electrons, of which the p orbital along the axis of Vzz holds 1.11 electrons, and the two across it 0.82 each on average; Sb4's valence shell holds 1.81 s and 2.97 p electrons, of which the p orbital along the axis of Vzz holds 0.80 electrons, and the two across it 1.08 each on average. These counts move charge from anions to cations, so they compare only between sites with like neighbours, and to about 0.03 electron. In our tests such counts followed large changes of a gradient, but not always those of about 10%. In a few test crystals an s electron was worth about −19 mm/s of shift, and a p electron +1.", "The remaining notes are on the crystal's structure and ground state.", "Another structure of this formula, one built by analogy with a form of Sb₂Te, in space group P-3m1, lies 76 meV per atom below the crystal."]}, "run_times": {"this_property": ["r²SCAN+rVV10 single point with electric field gradients (6 atoms, 240 k-points): 14 s on 16 vCPUs (Intel Xeon).", "r²SCAN+rVV10 single point (6 atoms, 240 k-points): 16 s on 16 vCPUs (Intel Xeon).", "Together these used 8.0 vCPU-minutes."]}}